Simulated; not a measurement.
{"formula": "Ag2Cr2O7", "space_group": "C2/m", "property": "refractive index and optical absorption", "method": {"name": "r²SCAN by independent particles, moved to HSE06's gap, without excitons, local fields, phonons or spin–orbit coupling", "program": "dft", "known_error": "In our tests on 54 crystals with direct gaps over 1.2 eV, it missed the refractive index measured below the gap by 3% on average, while Abbe numbers were about a quarter too high, and absorption near the edge was often only half the measured."}, "notes": ["The onsets share the error of HSE06's gap. In our tests on eight compounds of Cr, Fe, Co or Ni without moments, HSE06's gap was always wider than the measured one, by 0.5 to 2.3 eV, about as much as it lay above plain r²SCAN's.", "Coordinates of k are in the reciprocal axes of the conventional cell.", "The remaining notes are on the crystal's structure and ground state.", "The gap in r²SCAN is typically 20 to 30% too narrow, by our tests."], "values": {"refractive_index_at_long_wavelengths": 2.59, "electronic_permittivity": 6.7, "refractive_index_at_589_nm": 3.52, "refractive_index_at_589_nm_by_polarisation": {"along a": 2.84, "along b": 3.78, "perpendicular to the ab plane": 3.86}, "birefringence_at_long_wavelengths": 0.36, "birefringence_at_589_nm": 1.019, "abbe_number": null, "onset_of_direct_absorption_at_1_per_μm_eV": 2.14, "onset_above_band_gap_eV": 0.16, "onset_of_direct_absorption_at_10_per_μm_eV": 2.19, "direct_absorption_at_589_nm_per_μm": 0, "efficiency_of_an_ideal_solar_cell_0.5_μm_thick_by_direct_absorption_percent": 18.0}, "structure": {"cell": {"a": 7.335, "b": 9.064, "c": 4.885, "beta": 103.07}, "sites": [["Ag", "4g", 0, 0.3042, 0], ["Cr", "4i", 0.2157, 0, 0.4097], ["O", "2c", 0, 0, 0.5], ["O", "4i", 0.3776, 0, 0.6987], ["O", "8j", 0.23, 0.147, 0.2245]], "relaxed_in": "r²SCAN", "starting_structure": "a calculated one from the Alexandria database"}, "ground_state": {"method": "r²SCAN", "program": "dft", "energy_above_hull_meV_per_atom": 0, "magnetic_order": "none"}, "notes_on_the_results": {"notes": ["Every transition is moved up by 0.89 eV, which makes the least direct gap 2.14 eV, as in HSE06. The band gap in HSE06 is 1.99 eV, and without phonons nothing is absorbed between the two.", "The transition across r²SCAN's least direct gap, at a point near k = (0.51, 0.36, −0.23), is weak: its Kane energy 2|p|²/m is 0.24 eV, as a mean over polarisations. No transition at that point up to 3.0 eV higher has a mean Kane energy of 1 eV. But absorption is strong just above that gap, so the transition across the least direct gap doesn't describe the edge.", "The polarisations' onsets lie close together: their spread, from where one reaches 1 per μm to where all do, is 0.04 eV.", "Up to 9 eV, the mean ε₂, smoothed by 0.1 eV, has peaks of 7.6 at 3.1 eV, 5.6 at 4.7 eV, 5.5 at 5.8 eV and 3.8 at 7.7 eV.", "The mean index rises by 0.0438 from 656 to 486 nm, for an Abbe number of 58.2, which doesn't count, since the crystal absorbs at or near those wavelengths.", "Sunlight (AM1.5G) offers 14.9 mA/cm² above the band gap of 1.99 eV, of which a film 500 nm thick on a mirror, with no reflection at its front, absorbs 11.7 by direct transitions. With only the radiative loss of a perfect absorber with that gap, a film's efficiency would be 18.0%."]}, "run_times": {"this_property": ["HSE06 single point with band energies (11 atoms, 96 k-points, bands at 4 k-points): 27 s on 16 vCPUs (AMD EPYC).", "r²SCAN single point with independent-particle optics (11 atoms, 120 k-points, 60-point k-mesh for the optics, 99 bands, k·p interpolation between the k-points): 49 s on 4 vCPUs (Intel Xeon).", "r²SCAN single point with independent-particle optics (11 atoms, 120 k-points, 1 k-point for the optics, 25 empty bands): 19 s on 4 vCPUs (Intel Xeon).", "Together these used 12 vCPU-minutes."]}}